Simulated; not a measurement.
{"material": "W(110) on ZrO₂(101) (tetragonal zirconia structure)", "family": "metal films on oxides and halides", "design": {"metal": "W(110)", "substrate": "t-ZrO2(101)"}, "interface": "W(110) on ZrO₂(101) (tetragonal zirconia structure)", "metal_structure": "bcc", "model": "A clean film on a clean face, at 0 K. It is strained to a common cell with at least six of its atoms to a layer, and never to a smaller one or a multiple of that, even where the two lattices match, so it usually meets the face at many different sites. The work of adhesion is the work to part them, or twice the metal's surface energy if that is less. The contact angle follows from it by the Young–Dupré equation.", "method": "r²SCAN+rVV10 with PAW at 450 eV, in the DFT code. The learned potential PET-MAD searched for the face's reconstruction and the film's placing, and DFT relaxed the lowest that it found, with the ceramic's lower half held and the film's outer layers rigid. There is no dipole correction. Each material's crystal and surface energy, and an insulator's band edges, were calculated once beforehand, and aren't among this design's timed runs.", "check_against_measurements": {"summary": "The work of adhesion was compared with published wetting, mostly read at second hand (Harding 1970, Ogino 1973, Li 1992, Gladkikh 2015, and others). Nearly all is of liquid drops, whose works were divided by 0.78, the median ratio of the liquids' measured tensions to the calculated surface energies. On 46 pairs, changes were 0.73 J/m² off, against 0.84 for predicting none, but changes of substrate alone were no better than predicting none, and Fe, Co and Ni on silica came out about 1 J/m² too low. So the least change is supported only for a change of metal. A single contact angle, fitted to all pairs, does better, at 0.60. Pairs that reacted in the laboratory were left out, though some are allowed here, such as Ti on MgO. The angle was not scored, and the height and the barrier are unchecked. Three pairs that were found later, on Y₂O₃ and BaTiO₃, were missed by 0.4 to 0.6 J/m², and leave those figures nearly as they are. Only 16 of the listed crystals were compared, so the rest are unchecked, as are films of Sb, Bi and compounds.", "properties": {"work of adhesion": {"bar": "missed, with an error in a change of 0.73 J/m² where at most 0.45 was allowed, and 73% of signs right where 80% were needed", "least_change_taken_as_resolved": "0.8 J/m²"}}, "failed": {"a work of adhesion's change between two substrates": "an error in a change of 0.68 J/m², against a bar of 0.45 and 0.60 for predicting no change"}}, "work_of_adhesion_J_per_m2": 1.79, "work_to_part_J_per_m2": 1.79, "work_to_part_before_sides_relax_J_per_m2": 2.47, "work_to_part_by_PET_MAD_J_per_m2": 1.33, "contact_angle_degrees": 123, "metal_surface_energy_J_per_m2": 3.91, "ceramic_surface_energy_mean_of_both_faces_J_per_m2": 1.48, "first_layer_above_highest_ceramic_atom_angstrom": 1.52, "first_layer_to_nearest_ceramic_atom": {"W–O": {"least_angstrom": 2.07, "mean_angstrom": 2.33}, "W–Zr": {"least_angstrom": 2.93, "mean_angstrom": 3.14}}, "area_angstrom2": 68.1, "film_principal_strains": [0.0346, -0.0679], "angle_as_laid_between_film_shortest_in_plane_bond_and_face_shortest_repeat_degrees": 26.7, "k_mesh": [4, 3, 1], "electron_barrier_with_HSE06_edges_eV": 1.67, "ceramic_HSE06_gap_on_its_mesh_eV": 5.71, "barrier_range_over_the_middle_atoms_eV": 0.62, "barrier_definition": "The bulk's HSE06 conduction edge, lined up on the electrostatic potential at the slab's middle atoms, less the slab's r²SCAN+rVV10 Fermi level. The range is the span of those atoms' line-ups. That span is between single sites of a thin, relaxed slab, and isn't the mean's error. In 101 test designs the innermost atoms alone moved the mean by at most about 0.25 eV.", "bulk_HSE06_and_r2SCAN_edges_seconds_on_16_CPUs": 43, "structure_relaxed_by_PET_MAD": {"cell_angstrom": [[-6.321, 3.593, 0.0], [-6.321, -7.187, 0.0], [0.0, 0.0, 27.399]], "elements": ["O", "O", "O", "O", "O", "O", "Zr", "Zr", "Zr", "Zr", "Zr", "Zr", "O", "O", "O", "O", "O", "O", "O", "O", "O", "O", "O", "O", "Zr", "Zr", "Zr", "Zr", "Zr", "Zr", "O", "O", "O", "O", "O", "O", "O", "O", "O", "O", "O", "O", "Zr", "Zr", "Zr", "Zr", "Zr", "Zr", "O", "O", "O", "O", "O", "O", "W", "W", "W", "W", "W", "W", "W", "W", "W", "W", "W", "W", "W", "W", "W", "W", "W", "W", "W", "W", "W", "W", "W", "W", "W", "W", "W", "W", "W", "W", "W", "W", "W", "W", "W", "W", "W", "W", "W", "W"], "positions_angstrom": [[-7.342, -1.609, 5.5], [-7.342, -5.202, 5.5], [-7.342, 1.985, 5.5], [-10.836, -3.549, 5.751], [-4.515, 0.044, 5.751], [-4.515, -3.549, 5.751], [-5.489, -5.314, 6.36], [-5.489, 1.873, 6.36], [-5.489, -1.721, 6.36], [-8.568, -3.668, 6.455], [-2.247, -0.074, 6.455], [-8.568, -0.074, 6.455], [-9.403, -1.803, 7.049], [-9.403, -5.397, 7.049], [-3.082, -1.803, 7.049], [-6.687, -3.484, 7.276], [-0.366, 0.109, 7.276], [-6.687, 0.109, 7.276], [-5.256, -5.293, 8.438], [-5.256, 1.894, 8.438], [-5.256, -1.7, 8.438], [-8.82, -3.594, 8.737], [-2.499, 0.0, 8.737], [-8.82, 0.0, 8.737], [-9.674, -1.797, 9.327], [-3.353, 1.797, 9.327], [-3.353, -1.797, 9.327], [-6.514, -3.594, 9.327], [-0.192, 0.0, 9.327], [-6.514, -0.0, 9.327], [-7.361, -1.794, 10.029], [-7.416, -5.374, 9.88], [-7.329, 1.776, 10.016], [-10.935, -3.551, 10.213], [-4.682, 0.227, 10.213], [-4.629, -3.508, 10.272], [-9.533, -1.819, 11.486], [-9.499, -5.31, 11.568], [-3.124, -1.38, 11.298], [-6.853, -3.696, 11.803], [-0.435, 0.077, 11.683], [-6.672, -0.024, 11.823], [-7.53, -1.796, 12.373], [-7.644, -5.488, 12.388], [-7.603, 1.809, 12.326], [-10.711, -3.61, 12.272], [-4.507, -0.035, 12.257], [-4.533, -3.777, 12.345], [-5.318, -5.49, 13.225], [-5.424, 1.913, 12.871], [-5.277, -1.944, 12.859], [-9.008, -3.146, 13.612], [-2.732, -0.236, 13.45], [-8.968, 0.317, 12.987], [-19.214, -3.524, 15.279], [-16.666, -3.802, 15.282], [-14.159, -4.079, 15.152], [-18.02, -1.151, 14.982], [-20.47, -5.966, 15.259], [-17.977, -6.205, 15.067], [-15.418, -6.783, 15.026], [-15.422, -1.172, 15.13], [-19.228, -8.857, 15.15], [-23.055, -5.632, 15.078], [-19.845, -2.015, 17.386], [-17.305, -2.357, 17.401], [-14.772, -2.728, 17.419], [-12.252, -3.096, 17.368], [-21.124, -4.54, 17.412], [-18.572, -4.904, 17.439], [-16.047, -5.272, 17.381], [-22.389, -7.066, 17.38], [-19.829, -7.41, 17.406], [-17.31, -7.769, 17.352], [-19.21, -3.458, 19.664], [-16.681, -3.818, 19.664], [-14.153, -4.177, 19.664], [-17.946, -0.943, 19.664], [-20.474, -5.974, 19.664], [-17.946, -6.333, 19.664], [-15.417, -6.692, 19.664], [-15.417, -1.302, 19.664], [-19.21, -8.849, 19.664], [-23.002, -5.614, 19.664], [-19.842, -2.021, 21.899], [-17.314, -2.38, 21.899], [-14.785, -2.74, 21.899], [-12.257, -3.099, 21.899], [-21.106, -4.536, 21.899], [-18.578, -4.896, 21.899], [-16.049, -5.255, 21.899], [-22.37, -7.052, 21.899], [-19.842, -7.411, 21.899], [-17.314, -7.77, 21.899]]}, "structure_relaxed_by_DFT": {"cell_angstrom": [[-6.321, 3.593, 0.0], [-6.321, -7.187, 0.0], [0.0, 0.0, 27.399]], "elements": ["O", "O", "O", "O", "O", "O", "Zr", "Zr", "Zr", "Zr", "Zr", "Zr", "O", "O", "O", "O", "O", "O", "O", "O", "O", "O", "O", "O", "Zr", "Zr", "Zr", "Zr", "Zr", "Zr", "O", "O", "O", "O", "O", "O", "O", "O", "O", "O", "O", "O", "Zr", "Zr", "Zr", "Zr", "Zr", "Zr", "O", "O", "O", "O", "O", "O", "W", "W", "W", "W", "W", "W", "W", "W", "W", "W", "W", "W", "W", "W", "W", "W", "W", "W", "W", "W", "W", "W", "W", "W", "W", "W", "W", "W", "W", "W", "W", "W", "W", "W", "W", "W", "W", "W", "W", "W"], "positions_angstrom": [[-7.342, -1.609, 5.5], [-7.342, -5.202, 5.5], [-7.342, 1.985, 5.5], [-10.836, -3.549, 5.751], [-4.515, 0.044, 5.751], [-4.515, -3.549, 5.751], [-5.489, -5.314, 6.36], [-5.489, 1.873, 6.36], [-5.489, -1.721, 6.36], [-8.568, -3.668, 6.455], [-2.247, -0.074, 6.455], [-8.568, -0.074, 6.455], [-9.403, -1.803, 7.049], [-9.403, -5.397, 7.049], [-3.082, -1.803, 7.049], [-6.687, -3.484, 7.276], [-0.366, 0.109, 7.276], [-6.687, 0.109, 7.276], [-5.256, -5.293, 8.438], [-5.256, 1.894, 8.438], [-5.256, -1.7, 8.438], [-8.82, -3.594, 8.737], [-2.499, 0.0, 8.737], [-8.82, 0.0, 8.737], [-9.674, -1.797, 9.327], [-3.353, 1.797, 9.327], [-3.353, -1.797, 9.327], [-6.514, -3.594, 9.327], [-0.192, 0.0, 9.327], [-6.514, 0.0, 9.327], [-7.364, -1.787, 9.978], [-7.422, -5.375, 9.823], [-7.352, 1.771, 9.97], [-10.938, -3.552, 10.214], [-4.672, 0.198, 10.199], [-4.627, -3.526, 10.245], [-9.515, -1.802, 11.459], [-9.481, -5.297, 11.537], [-3.149, -1.448, 11.303], [-6.868, -3.707, 11.746], [-0.476, 0.067, 11.621], [-6.691, -0.026, 11.822], [-7.522, -1.831, 12.358], [-7.64, -5.513, 12.39], [-7.612, 1.822, 12.328], [-10.695, -3.601, 12.304], [-4.503, -0.026, 12.257], [-4.483, -3.741, 12.314], [-5.32, -5.449, 13.168], [-5.428, 1.912, 12.804], [-5.283, -1.931, 12.808], [-8.993, -3.039, 13.611], [-2.674, -0.201, 13.398], [-8.956, 0.319, 13.026], [-19.182, -3.516, 15.214], [-16.62, -3.796, 15.24], [-14.109, -4.074, 15.149], [-17.972, -1.131, 14.972], [-20.423, -5.951, 15.225], [-17.943, -6.194, 15.072], [-15.393, -6.734, 15.086], [-15.39, -1.199, 15.132], [-19.202, -8.841, 15.134], [-23.019, -5.646, 15.109], [-19.81, -2.011, 17.358], [-17.276, -2.347, 17.378], [-14.743, -2.726, 17.388], [-12.216, -3.076, 17.347], [-21.103, -4.531, 17.391], [-18.543, -4.874, 17.389], [-16.01, -5.247, 17.387], [-22.358, -7.041, 17.36], [-19.809, -7.397, 17.382], [-17.289, -7.74, 17.343], [-19.179, -3.443, 19.64], [-16.65, -3.803, 19.64], [-14.122, -4.162, 19.64], [-17.915, -0.928, 19.64], [-20.443, -5.959, 19.64], [-17.915, -6.318, 19.64], [-15.386, -6.677, 19.64], [-15.386, -1.287, 19.64], [-19.179, -8.834, 19.64], [-22.972, -5.599, 19.64], [-19.811, -2.006, 21.876], [-17.283, -2.365, 21.876], [-14.754, -2.724, 21.876], [-12.226, -3.084, 21.876], [-21.075, -4.521, 21.876], [-18.547, -4.881, 21.876], [-16.018, -5.24, 21.876], [-22.339, -7.037, 21.876], [-19.811, -7.396, 21.876], [-17.283, -7.755, 21.876]]}, "notes_on_the_results": {"warnings": ["The ceramic's highest atom, from which the height is taken, is one O that stands 0.47 Å higher than the top of the bare face. It needn't have risen alone."]}, "run_times": ["search of a film's placings with PET-MAD (94 atoms): 111 s on 16 vCPUs (AMD EPYC).", "r²SCAN+rVV10 relaxation of a slab, 5 runs (40 to 94 atoms): 42 to 511 s each on 16 vCPUs (AMD EPYC, Intel Xeon).", "r²SCAN+rVV10 levels of a slab (94 atoms): 53 s on 16 vCPUs (AMD EPYC)."]}